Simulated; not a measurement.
{"material": "amorphous Mo₅₆Ni₃₂Nb₁₂", "nominal_atomic_percent": {"Mo": 56.0, "Nb": 12.0, "Ni": 32.0}, "how_its_cells_were_made": "The learned potential PET-MAD-S 1.6 cooled 6 melts of about 100 atoms (starting temperature 2000 to 2400 K) at 15 to 150 K/ps, with its pressure corrected to DFT's, to 45% of their starting temperature, and then to 300 K in a few ps. VASP, in r²SCAN at one k-point, without spin, then relaxed each glass's atoms and volume at 0 K. So fast a quench leaves more disorder than a real glass has, and the composition may really crystallise or unmix.", "cell": "Number 1 of 6. One cell's values scatter about the glass's.", "atoms_in_the_cell": {"Mo": 56, "Nb": 12, "Ni": 32}, "structure": {"method": "A learned potential's quench, relaxed in r²SCAN by VASP.", "cubic_cell_side_angstrom": 11.317, "positions_angstrom": {"Mo": [[8.76, 5.38, 9.39], [3.69, 0.04, 3.32], [4.04, 5.5, 6.46], [2.03, 10.0, 1.67], [1.14, 2.72, 5.58], [9.05, 8.19, 4.32], [8.56, 10.44, 2.52], [10.71, 4.42, 4.77], [9.18, 3.54, 2.74], [7.45, 3.04, 0.19], [4.94, 2.0, 1.85], [8.06, 5.42, 1.02], [3.52, 6.86, 4.13], [6.13, 5.13, 10.15], [7.19, 8.5, 6.27], [6.22, 6.19, 4.84], [3.45, 9.38, 10.17], [3.23, 4.9, 10.53], [8.85, 9.8, 11.22], [10.19, 3.43, 7.14], [11.22, 0.05, 1.51], [0.15, 0.49, 6.29], [8.92, 1.18, 7.15], [8.03, 8.25, 8.7], [10.1, 4.08, 0.37], [4.58, 3.89, 8.44], [5.15, 10.38, 5.97], [3.05, 0.65, 5.94], [7.45, 3.44, 8.34], [11.21, 9.91, 3.92], [0.2, 7.03, 4.69], [8.31, 7.84, 1.88], [4.05, 8.63, 1.98], [4.95, 7.32, 10.87], [7.48, 1.57, 2.71], [8.53, 5.75, 3.83], [9.41, 1.49, 0.8], [9.82, 10.04, 8.18], [7.35, 0.05, 5.06], [10.58, 0.43, 9.89], [5.44, 1.84, 4.53], [3.5, 2.34, 10.79], [1.47, 7.37, 2.58], [5.95, 1.64, 7.08], [7.91, 0.63, 9.61], [1.47, 10.83, 8.22], [5.79, 1.85, 10.06], [3.62, 6.88, 8.63], [10.72, 8.59, 1.8], [0.49, 9.09, 6.47], [6.21, 6.33, 7.86], [4.5, 11.12, 0.48], [1.98, 0.2, 10.59], [5.91, 8.77, 3.95], [2.83, 1.92, 8.24], [0.32, 9.51, 10.56]], "Nb": [[10.36, 6.85, 11.18], [5.87, 6.57, 2.12], [0.55, 2.87, 2.5], [9.96, 1.28, 4.29], [2.69, 9.29, 4.68], [7.93, 3.07, 5.24], [4.28, 4.4, 3.65], [8.54, 5.72, 6.63], [0.19, 6.02, 7.26], [2.01, 7.55, 0.01], [4.58, 11.24, 8.7], [0.88, 2.72, 10.93]], "Ni": [[9.7, 7.91, 6.68], [9.4, 10.26, 5.71], [5.15, 4.32, 0.94], [10.56, 5.87, 2.34], [2.01, 4.3, 7.92], [6.39, 9.86, 10.15], [1.2, 6.06, 9.61], [2.27, 7.31, 6.42], [1.5, 8.24, 8.64], [9.47, 2.67, 9.64], [0.41, 2.09, 8.43], [1.63, 5.0, 3.24], [6.42, 9.21, 1.13], [3.19, 9.39, 7.34], [2.82, 3.67, 1.54], [6.01, 4.1, 6.27], [4.69, 7.9, 6.16], [2.88, 2.39, 3.77], [7.14, 10.59, 7.68], [5.97, 10.94, 2.76], [5.43, 8.78, 8.27], [1.9, 5.08, 5.51], [6.64, 4.0, 2.93], [3.67, 3.11, 6.03], [7.4, 7.46, 10.89], [11.11, 4.37, 9.32], [1.27, 0.58, 3.8], [10.52, 7.66, 8.92], [7.0, 0.3, 0.59], [3.44, 6.02, 1.54], [2.33, 1.28, 1.56], [1.07, 5.21, 0.73]]}}, "density": {"method": "The volume that VASP's r²SCAN gave after the learned potential's quench.", "known_error": "Against 31 measured amorphous metals it was 3% high on average, and its root-mean-square error in a change was 9%.", "g_per_cm3": 9.58}, "resistivity": {"method": "Calculated by the Kubo–Greenwood formula, in r²SCAN without spin, by our plane-wave PAW DFT code, at 500 eV on a shifted 3×3×3 mesh. The formula's delta function is broadened to a half-width of 0.1 eV at 1/e of its height. The conductivity is averaged over the axes. The structure is VASP's relaxed one, with no thermal motion, so the temperature enters only by the Fermi function. Spin–orbit coupling, localisation beyond the cell, and a real sample's impurities, voids and surfaces are left out.", "known_error": "It narrowly missed our bar on 93 measured amorphous metals with under 40% of Mn, Fe and Co. It was about 10% low on average, and the root-mean-square error of the logarithm was 26% (32% among films), against 53% for one constant. By a split made afterwards, the 71 that are based on transition metals give 21% against 28%, with 83% of clearly different pairs in the right order, where our bar is 85%. All ten that measure over 300 µΩ cm came out at 0.4 to 0.7 of that. Only one of the 93 held nitrogen, and none was a boride or phosphide of an early transition metal.", "at_300_k_microohm_cm": 112.0, "at_other_broadenings_microohm_cm": {"0.05 eV": 114.0, "0.2 eV": 111.0, "0.4 eV": 110.0}, "notes_on_the_results": {"cautions": ["Among the checked alloys that were calculated at 100 to 200 µΩ cm, one constant did as well as this method (22%), so a small difference from another such alloy may not be real."]}}, "density_of_states": {"method": "Our sums over the same levels, in r²SCAN without spin, by our plane-wave PAW DFT code, each broadened by exp(−x²/s²) with s = 0.15 eV, and counting both spins.", "known_error": "It wasn't checked against measurements. A measured Sommerfeld coefficient is larger than the bare one, by the electrons' coupling to vibrations and spins.", "at_the_fermi_level_per_ev_and_atom": 0.89}, "run_times": ["r²SCAN ground state and Kubo–Greenwood sums in our DFT code (100 atoms): 332 s on 16 vCPUs (AMD EPYC)."]}